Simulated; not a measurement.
{"formula": "RbAg2Pb2F7", "space_group": "Immm", "property": "effective masses", "method": {"name": "r²SCAN without spin–orbit coupling or phonons, as the bare bands' conductivity masses, averaged over each edge's carriers at 300 K", "program": "The DFT code and BoltzTraP2 26.3.1", "known_error": "In our tests against HSE06 with spin–orbit coupling, r²SCAN's mean masses were 8% off for the electrons of 12 semiconductors and 13% off for the holes of nine, which were mostly too light."}, "notes": ["A carrier's mass is the harmonic mean over directions.", "The distance to the next band is the least at one k-point, among the states within 0.1 eV of the edge.", "Spin–orbit coupling on its heavy atoms can change the masses markedly.", "Values are capped at 50 mₑ. A heavier mass is only rough, and the interpolation's noise can make it far too light.", "Coordinates of k are in the reciprocal axes of the conventional cell.", "The remaining notes are on the crystal's structure and ground state.", "r²SCAN puts Cu's and Ag's filled d levels too high, so such a compound's gap is typically 1 to 2 eV too narrow, and can close."], "values": {"electron_mass_mₑ": 0.52, "electron_masses_by_direction_mₑ": {"along c": 0.45, "along a": 0.5, "along b": 0.65}, "electron_density_of_states_mass_mₑ": 0.52, "effective_density_of_conduction_states_at_300_K_per_cm3": 9.5e+18, "conduction_bottom_at": "Γ", "distance_to_the_next_conduction_band_eV": 3.34, "hole_mass_mₑ": 1.5, "hole_masses_by_direction_mₑ": {"along a": 0.89, "along b": 1.2, "along c": "over 50"}, "hole_density_of_states_mass_mₑ": 5.0, "effective_density_of_valence_states_at_300_K_per_cm3": 2.8e+20, "valence_top_at": "near k = (0.51, 0.36, 0)", "distance_to_the_next_valence_band_eV": 0.0}, "structure": {"cell": {"a": 4.574, "b": 4.73, "c": 19.832}, "sites": [["Rb", "2a", 0, 0, 0], ["Ag", "4j", 0.5, 0, 0.2252], ["Pb", "4i", 0, 0, 0.3852], ["F", "2c", 0.5, 0.5, 0], ["F", "4i", 0, 0, 0.2338], ["F", "4j", 0.5, 0, 0.0946], ["F", "4j", 0.5, 0, 0.4118]], "relaxed_in": "r²SCAN", "starting_structure": "a calculated one from the Alexandria database"}, "ground_state": {"method": "r²SCAN", "program": "dft", "energy_above_hull_meV_per_atom": 49, "magnetic_order": "none"}, "notes_on_the_results": {"notes": ["Holes, whose edge lies at a point near k = (0.51, 0.36, 0): 0.89 mₑ along a, 1.23 along b and 110 along c, with a harmonic mean of 1.55. Their density-of-states mass, with all bands and valleys, is 5.00 mₑ. At the edge's own wavevector, the next band lies 0.03 eV lower. Among the states within 0.1 eV of the edge, that vertical distance falls to zero."]}, "run_times": {"this_property": ["r²SCAN single point with band energies, 2 runs (12 atoms, 48 k-points): 12 s (bands at 27 k-points) and 22 s (bands at 50 k-points) on 4 vCPUs (Intel Xeon).", "r²SCAN single point with band energies, 4 runs (12 atoms, 48 k-points): from 16 s (bands at 205 k-points) to 28 s (bands at 320 k-points) on 16 vCPUs (Intel Xeon), summing to 82 s.", "BoltzTraP2, band interpolation and Boltzmann transport (12 atoms, 5 bands, 499 irreducible k-points): 20 s on 4 vCPUs (AMD EPYC).", "Together these used 25 vCPU-minutes."]}}